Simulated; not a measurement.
{"formula": "Ni3Rh3Se8", "space_group": "R-3m", "property": "relaxed structure and formation energy", "method": {"name": "r²SCAN", "program": "dft", "known_error": "On magnetic metals in our tests, it missed measured formation enthalpies by 0.08 eV per atom and volumes by 2% on average. Its competing phases and elements may have used any of our builds. Put on one zero, their energies agreed within 0.13 meV per atom in nine of ten, but about one magnetic run in fifty ended in another state."}, "notes": ["A learned potential took the relaxation's first steps, and DFT finished it. No distortion of lower symmetry was looked for, except any that an order of spins or orbitals brings, so the crystal may be unstable against one.", "The hull is built from a list of measured and predicted phases of these elements, in the same method. Most of those were relaxed by a learned potential and then loosely by DFT, which in a few left the potential's cell as it was.", "In our tests the cohesive energies of 22 transition metals missed by 0.4 eV per atom on average, and a compound carries its elements' errors in proportion.", "The states at the Fermi level are averaged over about 0.1 eV.", "A label such as Ni1 counts that element's sites, in the structure's order.", "The formation energy is relative to ferromagnetic fcc Ni, fcc Rh and trigonal Se.", "Our list of phases has no other structure of this formula, so none was compared.", "Without a U, r²SCAN can turn an insulating sulfide or selenide with moments into a metal, as r²SCAN did GaV₄S₈ in our tests, though most such metals had no gap in HSE06 either."], "caution": "Some of these results are doubtful; see the notes after them.", "values": {"formation_energy_eV_per_atom": -0.455, "energy_above_hull_meV_per_atom": 0, "cohesive_energy_eV_per_atom": 4.06, "band_gap_eV": 0.0, "states_at_fermi_level_per_eV_per_atom": 0.54, "unenhanced_sommerfeld_coefficient_mJ_per_K2_per_mol_of_atoms": 1.27, "density_g_per_cm3": 7.18, "volume_Å3_per_atom": 18.45, "magnetic_order": "antiferromagnetic", "kind_of_order_is_decided_in_this_method": false, "net_moment_μB_per_formula_unit": 0.0, "dimensions_of_bonding": 3, "is_polar": false, "nearest_neighbours_Å": {"Ni–Se": 2.29, "Rh–Se": 2.47}, "neighbours": {"Ni1": "6 Se at 2.44 Å [NiSe₆ octahedron]", "Ni2": "4 Se (1 at 2.29 and 3 at 2.30 Å) [NiSe₄ tetrahedron]", "Rh": "6 Se (2 at 2.47 and 4 at 2.48 Å) [RhSe₆ octahedron, angles 86 to 94°]", "Se1": "1 Ni at 2.29 Å and 3 Rh at 2.47 Å", "Se2": "2 Ni at 2.30 and 2.44 Å and 2 Rh at 2.48 Å"}, "shortest_distances_of_other_pairs_Å": {"Ni–Rh": 3.57, "Rh–Rh": 3.58}, "lowest_mixture_of_other_formulas": [{"formula": "NiRh2Se4", "space_group": "Fd-3m", "share_of_atoms": 0.75, "formation_energy_eV_per_atom": -0.484, "structure_is_by_analogy": true}, {"formula": "Ni3Se4", "space_group": "Fd-3m", "share_of_atoms": 0.25, "formation_energy_eV_per_atom": -0.368, "structure_is_from": "the Materials Project"}], "energy_above_that_mixture_meV_per_atom": 0}, "structure": {"cell": {"a": 7.161, "c": 17.447}, "sites": [["Ni", "3a", 0, 0, 0], ["Ni", "6c", 0, 0, 0.3754], ["Rh", "9d", 0.5, 0, 0.5], ["Se", "6c", 0, 0, 0.244], ["Se", "18h", 0.1576, 0.8424, 0.0834]], "relaxed_in": "r²SCAN", "before_relaxation": {"source": "a guess, made by putting other elements into another crystal's structure, and relaxing or resizing it with learned potentials", "space_group": "R-3m", "cell": {"a": 7.169, "c": 17.476}, "sites": [["Ni", "3a", 0, 0, 0], ["Ni", "6c", 0, 0, 0.3759], ["Rh", "9d", 0.5, 0, 0.5], ["Se", "6c", 0, 0, 0.244], ["Se", "18h", 0.1573, 0.8427, 0.0835]]}}, "notes_on_the_results": {"notes": ["Through its 6 Se, Ni1 shares edges with 6 Rh, and corners with 6 Ni (Ni–Se–Ni 125°). Through its 4 Se, Ni2 shares corners with 3 Ni (Ni–Se–Ni 125°) and 9 Rh. Through its 6 Se, Rh shares edges with 2 Ni and 4 Rh, and corners with 6 Ni.", "The NiRh₂Se₄ in the mixture lies 49 meV per atom below a measured form, which is in space group C2/m (COD 1008058).", "The relaxed crystal is itself among the listed phases, one built by analogy with a form of Ni₃Rh₃S₈.", "The magnetic order is undecided, since the lowest states are too close to rank with confidence. Only some starts reach its moments, and DFT often gives such a metal moments that the real one lacks, so this one's may not be real."]}, "run_times": {"relaxation_and_ground_state": ["The learned potential PET-OMat, first guess at the structure, which DFT may not use (14 atoms): 14 s on 4 vCPUs (AMD EPYC).", "r²SCAN single point, 5 runs: from 19 s (14 atoms, 50 k-points, spin-polarised) to 53 s (28 atoms, 32 k-points, spin-polarised, light settings) on 4 vCPUs, summing to 2.9 min.", "r²SCAN single point, 16 runs: from 7 s (14 atoms, 6×6×6 k-mesh, spin-polarised, light settings) to 79 s (28 atoms, 108 k-points, spin-polarised, light settings) on 16 vCPUs, summing to 7.8 min.", "r²SCAN relaxation, 4 runs (14 atoms, 196 k-points, spin-polarised): from 16 s to 50 s (both of those: 5 steps) on 16 vCPUs, summing to 98 s.", "r²SCAN single point with band energies (28 atoms, 242 k-points, bands at 68 k-points, spin-polarised): 1.8 min on 16 vCPUs (Intel Xeon).", "Together these used 3.2 vCPU-hours."]}}